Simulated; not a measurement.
{"formula": "Y6CoAs2", "space_group": "Imm2", "property": "magnetic ground state among collinear orders", "method": {"name": "r²SCAN", "program": "dft", "known_error": "On metals of V to Ni other than oxides and halides in our tests, it told rightly whether a magnet has a net moment or is an antiferromagnet in 82 of 96, made strong magnets' net moments 14% too large on average, and gave moments to 13 of 22 that have no magnetic order. Its competing phases and elements may have used any of our builds. Put on one zero, their energies agreed within 0.13 meV per atom in nine of ten, but about one magnetic run in fifty ended in another state."}, "notes": ["The moments are spins alone, and a site's is that within a sphere whose radius is about 0.4 of its atom's shortest bond.", "A label such as Y5 counts that element's sites, in the structure's order.", "The polarisation is averaged over about 0.1 eV.", "Moments that are too large can reverse the polarisation's sign, as they do in iron.", "r²SCAN puts the magnetic metals Cr, Fe and Co too low in energy beside many of their compounds, so one that has been made can seem unstable, most of all where that element is among its competing phases.", "In our tests r²SCAN made most magnetic metals' net moments too large, a few by over half. A weak moment can be several times too large, and even a large one may not be real."], "caution": "Some of these results are doubtful; see the notes after them.", "values": {"magnetic_order": "ferrimagnetic", "kind_of_order_is_decided_in_this_method": true, "net_moment_μB_per_formula_unit": 3.77, "magnetisation_T": 0.2, "site_moments_μB": {"Y5": 0.3, "Y4": 0.35, "Y2": 0.45, "Y1": 0.16, "Y6": 0.19, "Y3": 0.15, "Co2": -1.04, "Co1": 1.29}, "spin_polarisation_at_fermi_level_percent": 40, "list_of_orders_from_another_structure_or_filling": [{"order": "parallel spins", "energy_meV_per_magnetic_atom": 0}, {"order": "spins opposed in none of the Co–Co pairs at 4.06 Å and 1/3 at 7.95 Å", "energy_meV_per_magnetic_atom": 91}, {"order": "the ground state's order (spins opposed in all of the Co–Co pairs at 4.06 Å and 2/3 at 7.95 Å)", "energy_meV_per_magnetic_atom": 134}, {"order": "spins opposed in none of the Co–Co pairs at 4.06 Å and 2/3 at 7.95 Å", "energy_meV_per_magnetic_atom": 146}]}, "structure": {"cell": {"a": 8.134, "b": 13.775, "c": 7.959}, "sites": [["Y", "2a", 0, 0, 0], ["Y", "2b", 0, 0.5, 0.4699], ["Y", "4c", 0.2354, 0, 0.6431], ["Y", "4d", 0, 0.2062, 0.5925], ["Y", "4d", 0, 0.294, 0.1106], ["Y", "8e", 0.2334, 0.3786, 0.7757], ["Co", "2a", 0, 0, 0.3754], ["Co", "2b", 0, 0.5, 0.9371], ["As", "8e", 0.2479, 0.1672, 0.8968]], "relaxed_in": "r²SCAN", "starting_structure": "a calculated one from the Alexandria database"}, "ground_state": {"method": "r²SCAN", "program": "dft", "energy_above_hull_meV_per_atom": 87}, "notes_on_the_results": {"notes": ["By their coarse meshes of k-points, the list's energies can be several meV off.", "The runs in the list of orders had another structure, spin state or filling of the orbitals than the ground state, so their energies don't measure the coupling of its spins.", "The crystal's relaxation began in space group P-62m with 9 atoms in the primitive cell, and didn't keep that symmetry.", "Spins are opposed in all of the Co1–Co2 pairs at 4.10 Å.", "This is the lowest state found from six collinear starts. The list's distances and energies, per Co, are from rougher runs with fewer k-points, on the structure relaxed from parallel spins. With the two compared states relaxed and with the full k-points, this state lies 12.7 meV per Co below parallel spins. The list leaves out further states, from +339 up.", "This order ends lower than in the list, after a relaxation that shifts atoms by up to 0.31 Å.", "It isn't a half-metal: the minority spin has a gap of 0.05 eV, but the Fermi level lies 0.18 eV above it."]}}